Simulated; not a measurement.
{"formula": "Ti4Ru3Pd", "space_group": "Pmmm", "property": "electric field gradients and quadrupole couplings", "method": {"name": "r²SCAN", "program": "our DFT code", "known_error": "In our tests on 74 crystals, none a known magnet or with a U, 83 quadrupole couplings lay typically 10% from the measured ones, but small ones can be far off, and in four salts with nearly degenerate d orbitals Fe's Mössbauer splittings were mostly 1.6 to 3 times too large."}, "notes": ["The gradients are for atoms at rest. Vzz is the tensor's principal value of largest size. A coupling is the size of eQVzz/h, for the isotope's tabulated quadrupole moment Q (Stone, IAEA, INDC(NDS)-0833, 2021). A site's number counts its element's sites in the structure's order.", "The gradient at Pd is what is left of large parts that cancel. In our repeats of gradients over 0.3 × 10²¹ V/m² that passed our other checks, our DFT code's and VASP's sizes differed by over a quarter at 3 of 36 sites of Pd and 12 of 55 of Pt.", "The gradients are those of the magnetic state, whose order, uneven filling of the orbitals or slight distortion can give a site a gradient or an asymmetry that the structure's symmetry forbids. Where it makes a site's atoms differ, the largest is given. An NQR line leaves out the hyperfine field of that order, which would split it."], "caution": "Some of these results are doubtful; see the notes after them.", "values": {"sites": {"Ti1": {"Vzz_1e21_V_per_m2": 0.38, "asymmetry": 0.92, "Vzz_axis": "along a", "isotope": "49Ti", "quadrupole_coupling_size_MHz": 2.27, "highest_NQR_line_MHz": 0.443}, "Ti2": {"Vzz_1e21_V_per_m2": 1.73, "asymmetry": 0.05, "Vzz_axis": "along b", "isotope": "49Ti", "quadrupole_coupling_size_MHz": 10.4, "highest_NQR_line_MHz": 2.22}, "Ti3": {"Vzz_1e21_V_per_m2": 0.98, "asymmetry": 0.57, "Vzz_axis": "along c", "isotope": "49Ti", "quadrupole_coupling_size_MHz": 5.85, "highest_NQR_line_MHz": 1.21}, "Ru1": {"Vzz_1e21_V_per_m2": -1.65, "asymmetry": 0.08, "isotope": "101Ru", "quadrupole_coupling_size_MHz": 18.4, "highest_NQR_line_MHz": 5.51}, "Ru2": {"Vzz_1e21_V_per_m2": -2.2, "asymmetry": 0.45, "isotope": "101Ru", "quadrupole_coupling_size_MHz": 24.5, "highest_NQR_line_MHz": 7.08}, "Pd": {"Vzz_1e21_V_per_m2": 2.54, "asymmetry": 0.45, "isotope": "105Pd", "quadrupole_coupling_size_MHz": 40.6, "highest_NQR_line_MHz": 11.7}}}, "structure": {"cell": {"a": 3.092, "b": 4.372, "c": 8.695}, "sites": [["Ti", "1a", 0, 0, 0], ["Ti", "1c", 0, 0, 0.5], ["Ti", "2r", 0, 0.5, 0.2425], ["Ru", "1f", 0.5, 0.5, 0], ["Ru", "2s", 0.5, 0, 0.2503], ["Pd", "1h", 0.5, 0.5, 0.5]], "relaxed_in": "r²SCAN", "starting_structure": "a calculated one from the Alexandria database"}, "ground_state": {"method": "r²SCAN", "program": "our DFT code", "energy_above_hull_meV_per_atom": 54, "magnetic_order": "antiferromagnetic", "kind_of_order_is_decided_in_this_method": false}, "notes_on_the_results": {"notes": ["At Ti1, a coarser mesh of k-points changes the gradient by 11%.", "At Ru1, Ru2 and Pd, a coarser mesh of k-points may change the gradient by up to a quarter, or by 0.04 × 10²¹ V/m² where it is small.", "Where the asymmetry is near 1, Vzz's sign and axis say little.", "The remaining notes are on the crystal's structure and ground state.", "The magnetic order is undecided, since the lowest states are too close to rank with confidence. DFT often gives a metal weak moments that the real one lacks, so this one's may not be real."]}, "run_times": {"this_property": ["Our DFT code, r²SCAN single point with electric field gradients, 2 runs (16 atoms, spin-polarised): 45 s (352 k-points) and 73 s (792 k-points) on 16 vCPUs (AMD EPYC)."]}}